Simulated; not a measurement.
{"formula": "C16H14N4", "space_group": "P-1", "property": "relaxed structure and formation energy", "method": {"name": "r²SCAN+rVV10", "program": "dft", "known_error": "On molecular and organic crystals with hydrogen in our tests, none with a Hubbard U, it put 14 formation energies 0.1 eV per atom below their measured enthalpies, and made volumes 5% too small, on average. Its competing phases and elements may have used any of our builds. Put on one zero, their energies agreed within 0.13 meV per atom in nine of ten, but about one magnetic run in fifty ended in another state."}, "notes": ["The hull is built from a list of measured and predicted phases of these elements, in the same method. Most of those were relaxed by a learned potential and then loosely by DFT, which in a few left the potential's cell as it was.", "The formation energy leaves out zero-point energy, which matters with so much hydrogen, and in our tests those of compounds rich in N–H bonds lay 0.06 to 0.19 eV per atom below their measured enthalpies.", "The cohesive energy is relative to free atoms, and not to free molecules.", "An organic compound can lie far above the hull and still keep, since its bonds change only over high barriers.", "The groups are judged by their atoms' distances, and leave out bonds to metals.", "A label such as C1 counts that element's sites, in the structure's order.", "The formation energy is relative to graphite, H₂ molecules and N₂ molecules.", "Our list of phases has no other structure of this formula, so none was compared.", "In a crystal of molecules, the gap in r²SCAN+rVV10 was typically 35 to 45% narrower than by G₀W₀ in our tests."], "structure": {"cell": {"a": 7.433, "b": 8.769, "c": 10.249, "alpha": 103.21, "beta": 97.76, "gamma": 102.97}, "sites": [["C", "2i", -0.0034, 0.3377, 0.4673], ["C", "2i", 0.0069, 0.5823, 0.6344], ["C", "2i", 0.0042, 0.4178, 0.6035], ["C", "2i", 0.097, 0.3753, 0.8316], ["C", "2i", 0.1571, 0.2973, 0.0295], ["C", "2i", 0.2244, 0.5286, 0.8927], ["C", "2i", 0.2608, 0.0924, 0.5509], ["C", "2i", 0.2798, 0.4463, 0.099], ["C", "2i", 0.3138, 0.5634, 0.027], ["C", "2i", 0.3064, 0.9645, 0.9652], ["C", "2i", 0.3264, 0.0832, 0.3365], ["C", "2i", 0.3917, 0.006, 0.1034], ["C", "2i", 0.4024, 0.2335, 0.6118], ["C", "2i", 0.4119, 0.9584, 0.8636], ["C", "2i", 0.4689, 0.2296, 0.3887], ["C", "2i", 0.493, 0.6966, 0.4728], ["H", "2i", -0.0019, 0.2112, 0.4419], ["H", "2i", 0.0048, 0.6467, 0.7375], ["H", "2i", 0.0668, 0.7942, 0.3379], ["H", "2i", 0.1305, 0.2008, 0.0804], ["H", "2i", 0.1504, 0.9128, 0.1703], ["H", "2i", 0.17, 0.0377, 0.6118], ["H", "2i", 0.1547, 0.9393, 0.9373], ["H", "2i", 0.2541, 0.6178, 0.836], ["H", "2i", 0.3477, 0.4679, 0.2042], ["H", "2i", 0.3412, 0.9297, 0.7581], ["H", "2i", 0.3831, 0.5838, 0.432], ["H", "2i", 0.4118, 0.6817, 0.0741], ["H", "2i", 0.4254, 0.2881, 0.7206], ["H", "2i", 0.4543, 0.7157, 0.6788], ["N", "2i", -0.0009, 0.3278, 0.6997], ["N", "2i", 0.0664, 0.2609, 0.9002], ["N", "2i", 0.2224, 0.0171, 0.4175], ["N", "2i", 0.277, 0.0016, 0.2004]], "relaxed_in": "r²SCAN+rVV10", "before_relaxation": {"source": "a measured one from the Crystallography Open Database", "space_group": "P-1", "cell": {"a": 7.778, "b": 9.003, "c": 10.24, "alpha": 101.77, "beta": 97.54, "gamma": 105.52}, "sites": [["C", "2i", 0.0011, 0.3449, 0.4684], ["C", "2i", 0.0043, 0.5747, 0.632], ["C", "2i", 0.0069, 0.4186, 0.6027], ["C", "2i", 0.0991, 0.3761, 0.8315], ["C", "2i", 0.155, 0.3023, 0.0297], ["C", "2i", 0.2252, 0.5266, 0.8905], ["C", "2i", 0.2587, 0.0917, 0.543], ["C", "2i", 0.2758, 0.446, 0.0952], ["C", "2i", 0.3118, 0.5609, 0.0218], ["C", "2i", 0.3161, 0.9731, 0.9646], ["C", "2i", 0.3281, 0.0825, 0.3311], ["C", "2i", 0.3937, 0.0062, 0.1004], ["C", "2i", 0.3992, 0.2268, 0.6017], ["C", "2i", 0.422, 0.9674, 0.8652], ["C", "2i", 0.4702, 0.2242, 0.383], ["C", "2i", 0.4941, 0.7061, 0.4812], ["H", "2i", 0, 0.232, 0.447], ["H", "2i", 0.015, 0.633, 0.728], ["H", "2i", 0.057, 0.779, 0.33], ["H", "2i", 0.121, 0.21, 0.075], ["H", "2i", 0.171, 0.928, 0.171], ["H", "2i", 0.176, 0.048, 0.598], ["H", "2i", 0.194, 0.959, 0.941], ["H", "2i", 0.247, 0.592, 0.837], ["H", "2i", 0.343, 0.467, 0.197], ["H", "2i", 0.349, 0.949, 0.773], ["H", "2i", 0.384, 0.607, 0.446], ["H", "2i", 0.4, 0.671, 0.068], ["H", "2i", 0.423, 0.282, 0.7], ["H", "2i", 0.463, 0.736, 0.681], ["N", "2i", 0.0043, 0.3287, 0.7006], ["N", "2i", 0.0662, 0.2649, 0.9015], ["N", "2i", 0.2206, 0.0184, 0.4106], ["N", "2i", 0.2787, 0.0031, 0.1963]]}}, "values": {"formation_energy_eV_per_atom": -0.008, "energy_above_hull_meV_per_atom": 183, "cohesive_energy_eV_per_atom": 5.16, "band_gap_eV": 2.61, "gap_is_direct": true, "least_direct_gap_eV": 2.61, "density_g_per_cm3": 1.4, "volume_Å3_per_atom": 9.14, "magnetic_order": "none", "covalent_groups_of_non_metals_per_formula_unit": {"C16H14N4": 1}, "dimensions_of_bonding": 0, "is_polar": false, "nearest_neighbours_Å": {"H–N": 1.03, "C–H": 1.08, "C–N": 1.33}, "neighbours": {"C1, C2, C6, C8, C9, C10, C13, C14, C15 and C16": "1 H at 1.08 Å and 2 C at 1.38 to 1.41 Å (C–C–C 117 to 122°)", "C3 and C12": "1 N at 1.40 Å and 2 C at 1.40 Å", "C4 and C11": "2 N at 1.35 to 1.37 Å and 1 C at 1.41 Å", "C5 and C7": "1 H at 1.09 Å, 1 N at 1.33 to 1.34 Å and 1 C at 1.38 Å (N–C–C 124°)", "H1, H2, H4, H6, H7, H8, H9, H10, H11, H12, H13 and H14": "1 C at 1.08 to 1.09 Å", "H3 and H5": "1 N at 1.03 Å, facing 1 N at 1.88 to 1.96 Å (N–H···N 172 to 173°)", "N1 and N4": "1 H at 1.03 Å and 2 C at 1.37 to 1.40 Å (C–N–C 127 to 128°)", "N2 and N3": "2 C at 1.33 to 1.35 Å (118° apart)"}, "lowest_mixture_of_other_formulas": [{"formula": "NH3", "space_group": "P2_13", "share_of_atoms": 0.471, "formation_energy_eV_per_atom": -0.365, "structure_is_from": "the Materials Project"}, {"formula": "C", "share_of_atoms": 0.456}, {"formula": "CH4", "space_group": "I-43m", "share_of_atoms": 0.073, "formation_energy_eV_per_atom": -0.258, "structure_is_from": "the Materials Project"}], "energy_above_that_mixture_meV_per_atom": 183}, "measured": ["Measured at an unlisted temperature: a = 7.778 Å, b = 9.003 Å, c = 10.240 Å, α = 101.77°, β = 97.54° and γ = 105.52° (Bensemann et al., New Journal of Chemistry, 2002; COD 7050744). The relaxed volume is 6.3% smaller. In the measured cell, the relaxed fractional coordinates put every atom but H within 0.11 Å of its measured place, and every H within 0.31 Å. A measured place of H is often rough, above all where it was found with X-rays, which hardly see H and put it too near the atom that it is bonded to."], "notes_on_the_results": {"notes": ["DFT reaches this structure both by itself and after a learned potential has taken the relaxation's first steps. No distortion of lower symmetry was looked for, except any that an order of spins or orbitals brings, so the crystal may be unstable against one.", "Its volume ends 6% smaller than in the measured structure from which it began. The calculation leaves out thermal and zero-point expansion.", "The strongest bonds, judged by their lengths, form separate C₁₆H₁₄N₄ groups, and the shortest contact between those is H–N at 1.88 Å. Between atoms other than H it is N–N at 2.91 Å.", "No moments survive from a start with parallel spins.", "The band gap is direct, at the zone-boundary point k = (0.5, 0, −0.5). The conduction bands are as low at Γ, to within 0.01 eV. Here k is in the reciprocal axes of the conventional cell."]}, "run_times": {"relaxation_and_ground_state": ["The learned potential PET-MAD, first guess at the structure, which DFT may not use (68 atoms): 84 s on 4 vCPUs (AMD EPYC).", "r²SCAN+rVV10 single point, 2 runs (68 atoms, 18 k-points, spin-polarised): 16 to 40 s each on 16 vCPUs.", "r²SCAN+rVV10 relaxation, 5 runs (68 atoms): from 12 s (18 k-points, 2 steps) to 34 s (18 k-points, 14 steps) on 16 vCPUs, summing to 1.8 min.", "r²SCAN+rVV10 single point with band energies, 3 runs (68 atoms, 18 k-points): from 14 s (bands at 15 k-points) to 27 s (bands at 77 k-points) on 16 vCPUs, summing to 60 s.", "Together these used 66 vCPU-minutes."]}}